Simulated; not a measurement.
{"formula": "LaCeSe2F2", "space_group": "P4mm", "property": "relaxed structure and formation energy", "method": {"name": "r²SCAN", "program": "dft", "known_error": "On oxides and halides in our tests, it missed measured formation enthalpies by 0.07 eV per atom and volumes by 1% on average."}, "notes": ["A learned potential took the relaxation's first steps, and DFT finished it. No distortion of lower symmetry was looked for, except any that an order of spins or orbitals brings, so the crystal may be unstable against one.", "The hull is built from a list of measured and predicted phases of these elements, in the same method. Most of those were relaxed by a learned potential and then loosely by DFT, which in a few left the potential's cell as it was.", "A label such as Se1 counts that element's sites, in the structure's order.", "Our list of phases has no other structure of this formula, so none was compared.", "r²SCAN leaves the 4f electron of trivalent Ce at the Fermi level, which can make an insulator a metal. A partly filled 4f shell has several states in r²SCAN, and a calculation can end in one that is up to 0.1 eV per atom above the lowest.", "Beside the open 4f shell of trivalent Ce, Eu or Yb, the gap in r²SCAN usually opens at the 4f levels, and was 4 to 8 times too narrow in our tests on five oxides.", "r²SCAN can choose the wrong magnetic order, or give one to a crystal that really has none.", "The moment on Ce is the spin alone, without the orbital moment, which opposes the spin and is usually larger."], "caution": "Some of these results are doubtful; see the notes after them.", "structure": {"cell": {"a": 4.127, "c": 7.169}, "sites": [["La", "1a", 0, 0, 0], ["Ce", "1b", 0.5, 0.5, 0.4367], ["Se", "1a", 0, 0, 0.5643], ["Se", "1b", 0.5, 0.5, 0.8654], ["F", "2c", 0.5, 0, 0.2176]], "relaxed_in": "r²SCAN", "before_relaxation": {"source": "a calculated one from the Open Quantum Materials Database", "space_group": "P4mm", "cell": {"a": 4.1, "c": 7.16}, "sites": [["La", "1a", 0, 0, 0], ["Ce", "1b", 0.5, 0.5, 0.4388], ["Se", "1a", 0, 0, 0.5723], ["Se", "1b", 0.5, 0.5, 0.866], ["F", "2c", 0.5, 0, 0.2189]]}}, "values": {"formation_energy_eV_per_atom": -3.285, "energy_above_hull_meV_per_atom": 4, "cohesive_energy_eV_per_atom": 5.74, "band_gap_eV": 0.61, "gap_is_direct": true, "least_direct_gap_eV": 0.61, "density_g_per_cm3": 6.46, "volume_Å3_per_atom": 20.36, "magnetic_order": "ferromagnetic", "kind_of_order_is_decided_in_this_method": false, "net_moment_μB_per_formula_unit": 1.0, "dimensions_of_bonding": 3, "is_polar": true, "nearest_neighbours_Å": {"Ce–F": 2.59, "La–F": 2.59, "Ce–Se": 3.06}, "neighbours": {"La": "4 F at 2.59 Å and 5 Se (4 at 3.07 and 1 at 3.12 Å) [1 more Se at 4.05 Å]", "Ce": "4 F at 2.59 Å and 5 Se (4 at 3.06 and 1 at 3.07 Å) [1 more Se at 4.10 Å]", "Se1": "4 Ce at 3.06 Å and 1 La at 3.12 Å", "Se2": "1 Ce at 3.07 Å and 4 La at 3.07 Å", "F": "2 La at 2.59 Å and 2 Ce at 2.59 Å"}, "lowest_mixture_of_other_formulas": [{"formula": "CeSeF", "space_group": "P4/nmm", "share_of_atoms": 0.5, "formation_energy_eV_per_atom": -3.233, "structure_is_by_analogy": true}, {"formula": "LaSeF", "space_group": "P6_3/mmc", "share_of_atoms": 0.5, "formation_energy_eV_per_atom": -3.346, "structure_is_from": "the Materials Project"}], "energy_above_that_mixture_meV_per_atom": 4}, "notes_on_the_results": {"notes": ["Another state ties with parallel spins, which are shown by convention.", "Through its 5 Se and 4 F, La shares faces with 4 La, edges with 8 Ce, and corners with 4 La. Through its 5 Se and 4 F, Ce shares faces with 4 Ce, edges with 8 La, and corners with 4 Ce.", "The formation energy is relative to double hcp La, fcc Ce, trigonal Se and F₂ molecules.", "The magnetic order is undecided, since the lowest states are too close to rank with confidence.", "The band gap is direct, at Γ. Both edges of the gap belong to the majority spin."]}, "run_times": {"relaxation_and_ground_state": ["The learned potential PET-MAD, first guess at the structure, which DFT may not use (6 atoms): 11 s on 4 vCPUs (Intel Xeon).", "r²SCAN single point, 25 runs: from 15 s (6 atoms, 72 k-points, spin-polarised) to 76 s (6 atoms, 294 k-points, spin-polarised) on 4 vCPUs, summing to 16 min.", "r²SCAN single point, 8 runs (12 atoms, spin-polarised): from 37 s (192 k-points, light settings) to 7.9 min (392 k-points) on 16 vCPUs (Intel Xeon), summing to 28 min.", "r²SCAN relaxation, 6 runs (spin-polarised): from 63 s (12 atoms, 147 k-points, 2 steps) to 11 min (12 atoms, 75 k-points, 5 steps) on 16 vCPUs (Intel Xeon), summing to 23 min.", "r²SCAN relaxation (6 atoms, 150 k-points, spin-polarised, 9 steps): 3.2 min on 4 vCPUs (Intel Xeon).", "r²SCAN single point with band energies (6 atoms, 150 k-points, bands at 187 k-points, spin-polarised): 30 s on 16 vCPUs (Intel Xeon).", "r²SCAN single point with band energies (6 atoms, 150 k-points, bands at 4 k-points, spin-polarised): 26 s on 4 vCPUs (AMD EPYC).", "Together these used 15 vCPU-hours."]}}